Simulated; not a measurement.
{"subject": "a clean grain boundary", "material": "Mo (bcc)", "boundary": "Σ3 (111)[1-10] symmetric tilt boundary", "method": "Plane-wave PAW DFT in our DFT code, at 0 K, without vibrations or spin–orbit coupling. The cell is a periodic bicrystal of 30 atoms, with two equivalent boundaries about 14 Å apart. r²SCAN relaxed its atoms (to 0.01 eV/Å, from a shaken start in place of the program's test for saddles) and its third vector, with the other two held at r²SCAN's bulk lattice. The boundary's energy is the bicrystal's excess over the perfect crystal, on the same k-points in the plane. The work of separation is the energy to part one boundary into two faces in the same repeat, so it has no plastic work and no larger reconstruction. The faces are as the cut leaves them, and may keep part of the boundary. r²SCAN relaxed the faces on a coarser mesh, and their energy is on the bicrystal's. The values in PBEsol and RPBE are single points on r²SCAN's structures, scaled evenly to each method's own bulk volume. The bicrystal's mesh has 200 k-points, a Gaussian smearing of 0.15 eV is extrapolated to none, and the smooth cutoff's middle is 450 eV in r²SCAN, 450 eV in PBEsol and 450 eV in RPBE. The search for lower electronic states was on for these energies.", "search": "Potentials only proposed the structures. 2,861 trials, many with annealing, varied the grains' slide and the boundary's number of atoms, in repeats of up to 5 coincidence cells. Most ran on the learned potential NEP89, and the learned potential PET-MAD ranked the best. The first two searches, which were independent, ended on the same energy. r²SCAN relaxed 3 candidates, and this is the lowest that ended soundly, or the simplest within 0.003 J/m² plus 0.7% of it. The cut is the weakest that the potential found among 12 flat and wavy ones.", "lab_check": "This sort missed its lab check, of clean boundaries in metals. The median of three of our higher-energy boundaries stood for a polycrystal. The energies were measured hot, and ours are at 0 K. Works of separation are unchecked.", "our_tests": "These are of samples from all our crystals. Of 62 boundaries searched again, about three times as long and from other seeds, 4 fell by 3 to 5% in energy and no other by over 1%. In 30, grains 1.7 times as thick changed the energy by 1.3% on average (at most 6.5%), and the excess volume by 0.03 Å (10% of its mean). Relaxing 13 again, with no symmetry and the program's own tolerances and test for saddles, left 12 within 0.5%, while one grain of the other transformed. On six, VASP's r²SCAN was within 3% of our DFT code's in the work of separation, and in the energy within 4%, or 0.003 J/m² for a twin of 0.02.", "geometry": {"relation": "The upper grain is the lower one turned by 180° about the boundary's normal.", "disorientation_deg": 60.0, "lower_grain's_directions": {"x": "[1-10]", "y": "[11-2]"}, "r²SCAN_lattice_constants_A": [3.151, 3.151, 3.151], "in_series": ["symmetric tilt about [1-10], at 109.5° (the tilt angle, which is 0° on (001))", "symmetric tilt about [11-2], at 180.0° (the tilt angle, which is 0° on (1-10))", "twist on (111), at 60.0° (the twist angle)", "the misorientation of the (111) twin, on other planes through [1-10], at 0.0° (the plane's inclination to (111))"]}, "boundary_energy_J_m2": {"r²SCAN": 2.026, "PBEsol": 1.957, "RPBE": 1.794}, "work_of_separation_J_m2": {"r²SCAN": 4.41, "PBEsol": 4.73, "RPBE": 3.82}, "agreement": "The methods agree on the sign of the boundary's energy, and span 11% of r²SCAN's value. The methods agree on the sign of the work of separation, and span 21% of r²SCAN's value.", "r²SCAN_form": {"about": "A bond joins atoms within 3.8 Å. An atom is disturbed if its nearest shells, of twelve or more atoms, lie, as a root mean square, over a tenth of the shortest bond from their places in either grain. A hole's radius is the distance from its middle to the nearest nucleus. Counts are for one boundary.", "excess_volume_A3_per_A2": 0.26, "repeat_in_coincidence_cells": 1, "repeat's_area_A2": 17.2, "the_boundary's_plane_is": "no mirror or glide plane", "disturbed_atoms_per_nm2": 29.1, "net_bonds_missing_per_nm2": 23.3, "bonds_cut_in_separation_per_nm2": 46.5, "shortest_distances_A": {"bicrystal": {"Mo–Mo": 2.44}, "bulk": {"Mo–Mo": 2.73}}, "roomiest_hole's_radius_A": {"bicrystal": 2.1, "bulk": 1.76}}, "r²SCAN_sites": {"about": "The 3 most disturbed of the boundary's unlike sites, and then the bulk's.", "columns": ["element", "height_over_the_boundary_A", "in_each_repeat", "bonds", "shortest_bond_A", "mean_bond_A", "voronoi_volume_A3", "bader_charge_e"], "rows": [["Mo", 1.21, 2, 11, 2.44, 2.79, 15.4, -0.19], ["Mo", 0.0, 1, 14, 2.73, 3.0, 18.1, 0.12], ["Mo", 1.91, 2, 13, 2.66, 2.93, 17.0, 0.07], ["Mo", "bulk", null, 14, 2.73, 2.91, 15.6, 0.0]]}, "r²SCAN_other_forms": [{"repeat_in_coincidence_cells": 4, "boundary_energy_J_m2": 2.055, "excess_volume_A3_per_A2": 0.29}, {"repeat_in_coincidence_cells": 2, "boundary_energy_J_m2": 2.127, "excess_volume_A3_per_A2": 0.28}], "r²SCAN_structure": {"about": "The relaxed bicrystal, in Cartesian Å. One boundary lies at z = 13.91, and the other at about 0.", "cell": [[4.456, 0.0, 0.0], [2.228, 3.859, 0.0], [0.0, 0.0, 27.811]], "atoms": ["Mo 3.34 1.93 0.01", "Mo 1.06 0.78 1.22", "Mo 5.52 3.34 1.92", "Mo 3.28 2.07 2.86", "Mo 1.06 0.77 3.79", "Mo 5.51 3.36 4.68", "Mo 3.28 2.07 5.58", "Mo 1.06 0.78 6.51", "Mo 5.51 3.35 7.41", "Mo 3.28 2.07 8.33", "Mo 1.06 0.78 9.23", "Mo 5.51 3.34 10.13", "Mo 3.28 2.07 11.06", "Mo 1.06 0.77 12.00", "Mo 5.51 3.35 12.70", "Mo 3.34 1.93 13.91", "Mo 5.63 3.08 15.12", "Mo 1.17 0.52 15.82", "Mo 3.40 1.79 16.76", "Mo 5.62 3.08 17.70", "Mo 1.17 0.50 18.59", "Mo 3.40 1.79 19.49", "Mo 5.63 3.08 20.41", "Mo 1.17 0.51 21.32", "Mo 3.40 1.79 22.24", "Mo 5.63 3.08 23.14", "Mo 1.17 0.51 24.03", "Mo 3.40 1.79 24.96", "Mo 5.62 3.09 25.91", "Mo 1.17 0.51 26.60"]}, "run_times": ["search for the boundary's low forms, on the learned potential NEP89 (in LAMMPS) and the learned potential PET-MAD, 2 runs: 488 to 612 s each on 16 vCPUs (AMD EPYC).", "r²SCAN relaxation of the bulk, in our DFT code (1 atoms): 12 s on 16 vCPUs (AMD EPYC).", "r²SCAN relaxation of one form of the boundary, with single points of it and of the perfect crystal, in our DFT code (30 atoms): 195 s on 8 vCPUs (AMD EPYC).", "r²SCAN relaxation of one form of the boundary, with single points of it and of the perfect crystal, in our DFT code, 2 runs (60 to 120 atoms): 118 to 271 s each on 16 vCPUs (AMD EPYC).", "search for the boundary's lowest vacancy and self-interstitial, on the search's potentials (120 atoms): 46 s on 16 vCPUs (Intel Xeon).", "r²SCAN relaxation of the boundary's supercell, in our DFT code, 2 runs (120 atoms): 109 to 115 s each on 16 vCPUs (AMD EPYC).", "search for the weakest cut, on the learned potential PET-MAD (30 atoms): 30 s on 16 vCPUs (AMD EPYC).", "r²SCAN relaxation and single point of the cleaved cell, in our DFT code (30 atoms): 287 s on 16 vCPUs (AMD EPYC).", "r²SCAN single points of the bicrystal and the perfect crystal, in our DFT code, 2 runs (30 to 60 atoms): 158 to 234 s each on 16 vCPUs (AMD EPYC).", "PBEsol relaxation of the bulk, in our DFT code (1 atoms): 13 s on 16 vCPUs (AMD EPYC).", "PBEsol single points of the bicrystal and the perfect crystal, in our DFT code (30 atoms): 145 s on 8 vCPUs (AMD EPYC).", "PBEsol single point of the cleaved cell, in our DFT code (30 atoms): 112 s on 16 vCPUs (AMD EPYC).", "RPBE relaxation of the bulk, in our DFT code (1 atoms): 13 s on 16 vCPUs (AMD EPYC).", "RPBE single points of the bicrystal and the perfect crystal, in our DFT code (30 atoms): 146 s on 8 vCPUs (AMD EPYC).", "RPBE single point of the cleaved cell, in our DFT code (30 atoms): 121 s on 16 vCPUs (AMD EPYC).", "r²SCAN single points of the bicrystal and the perfect crystal, in our DFT code (120 atoms): 708 s on 32 vCPUs (AMD EPYC)."]}